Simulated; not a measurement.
{"formula": "Cs2LiRuH6", "space_group": "P-3m1", "property": "band gap", "method": {"name": "HSE06, without phonons or spin–orbit coupling", "program": "dft", "known_error": "In our one test on a magnet of a 4d or 5d metal HSE06's gap was about 2 eV wider than the measured one, and in 44 magnetic insulators of 3d metals it missed by 0.7 eV on average."}, "notes": ["The least direct gap is taken within one spin.", "An atomic sphere holds only a third to three quarters of a 4d or 5d ion's spin.", "The remaining notes are on the crystal's structure and ground state.", "r²SCAN can choose the wrong magnetic order, or give one to a crystal that really has none."], "caution": "The crystal's structure or ground state is in some doubt; see the notes after the results.", "structure": {"cell": {"a": 6.294, "c": 5.017}, "sites": [["Cs", "2d", "1/3", "2/3", 0.2378], ["Li", "1a", 0, 0, 0], ["Ru", "1b", 0, 0, 0.5], ["H", "6i", 0.1264, 0.8736, 0.7071]], "relaxed_in": "r²SCAN", "starting_structure": "a calculated one, made by putting other elements into a structure from the Materials Project or the Crystallography Open Database and relaxing it with the learned potential PET-OMat"}, "values": {"band_gap_eV": 2.4, "gap_type": "indirect", "valence_top_at": "Γ", "conduction_bottom_at": "L", "least_direct_gap_eV": 2.5, "least_direct_gap_at": "M", "sizes_of_the_largest_moments_within_atomic_spheres_μB": {"Ru": 0.52}}, "ground_state": {"method": "r²SCAN", "program": "dft", "energy_above_hull_meV_per_atom": 52, "band_gap_eV": 0.85, "magnetic_order": "ferromagnetic", "kind_of_order_is_decided_in_this_method": false}, "notes_on_the_results": {"notes": ["Both edges belong to the minority spin.", "The remaining notes are on the crystal's structure and ground state.", "The magnetic order is undecided, since the lowest states are too close to rank with confidence.", "The gap depends on the order: in r²SCAN and on the same k-points, another state, with opposed spins and no net moment, has a gap that is 0.15 eV wider.", "A distortion to a lower symmetry strains the crystal by up to 0.8% and shifts atoms by up to 0.04 Å, which is averaged out in the structure that is given.", "The ground state leaves out spin–orbit coupling, which is strong on Ru, and can change or remove the moments, and with them the order and any gap."]}, "run_times": {"this_property": ["HSE06 single point with band energies (10 atoms, 50 k-points, bands at 4 k-points, spin-polarised): 26 s on 16 vCPUs (Intel Xeon)."]}}